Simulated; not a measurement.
{"formula": "SrCuO2", "space_group": "Cmcm", "property": "core-level binding energy in X-ray photoemission", "of": {"line": "Sr 3d5/2"}, "method": {"name": "HSE06 without the valence electrons' spin–orbit coupling, with a core electron taken out of one atom in a supercell of 64 atoms, and the valence electrons relaxed (ΔSCF)", "program": "dft", "known_error": "In our tests without moments, this calculation in HSE06 put 15 measured lines of elements past Ti too low by 0.4 to 2.8 eV, so only differences between one element's crystals should be set against measurements."}, "notes": ["The spins were started in the crystal's antiferromagnetic order.", "Counted from the valence band's top, an energy tells as much of that top as of the atom's charge, and a spectrum that is counted from the Fermi level would lie higher.", "The energies are the calculation's own, with no measured line to set their scale. In the supercell, the DFT code's search for a lower state of the electrons was off. Satellites, vibrations and surfaces are left out.", "The remaining notes are on the crystal's structure and ground state.", "r²SCAN can choose the wrong magnetic order, or give one to a crystal that really has none."], "caution": "The crystal's structure or ground state is in some doubt; see the notes after the results.", "structure": {"cell": {"a": 3.591, "b": 16.225, "c": 3.913}, "sites": [["Sr", "4c", 0, 0.168, 0.25], ["Cu", "4c", 0, 0.4385, 0.25], ["O", "4c", 0, 0.3211, 0.25], ["O", "4c", 0, 0.5554, 0.25]], "relaxed_in": "r²SCAN", "starting_structure": "a calculated one from the Materials Project"}, "values": {"binding_energy_from_the_valence_band_top_eV": 130.07, "counted_from": "the valence band's top"}, "ground_state": {"method": "r²SCAN", "program": "dft", "energy_above_hull_meV_per_atom": 0, "magnetic_order": "antiferromagnetic"}, "notes_on_the_results": {"notes": ["The same calculation in plain r²SCAN gives 132.50 eV. Part of that difference is the core's own, and alike in all of the element's crystals.", "The hole leaves the supercell charged. The DFT code adds 0.37 eV for its periodic images, with the electrons' permittivity of 3.6 to 10.5 that it gives in PBEsol+U.", "The remaining notes are on the crystal's structure and ground state.", "Without a U, the gap in r²SCAN of a compound with moments on an open d shell can be several times too narrow."]}, "run_times": {"this_property": ["HSE06 single point (16 atoms, 48 k-points, spin-polarised): 59 s on 16 vCPUs (AMD EPYC).", "PBEsol+U DFPT permittivity and Born charges with their ground state (16 atoms, 168 k-points, 800-point k-mesh for the field's response in a reduced basis, spin-polarised): 15 min on 32 vCPUs (Intel Xeon).", "pydefect, image-charge correction: 2 s on 4 vCPUs (AMD EPYC).", "HSE06 ΔSCF core-level binding energy from a ground state and a core-hole run (64 atoms, 12 k-points, spin-polarised): 1.8 h on 32 vCPUs (Intel Xeon).", "r²SCAN single point (16 atoms, 48 k-points, spin-polarised): 9 s on 16 vCPUs (AMD EPYC).", "r²SCAN ΔSCF core-level binding energy from a ground state and a core-hole run (64 atoms, 12 k-points, spin-polarised): 4.6 min on 16 vCPUs (AMD EPYC).", "Together these used 67 vCPU-hours."]}}